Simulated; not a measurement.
{"formula": "Sr3InO", "space_group": "P6_3/mmc", "property": "relaxed structure and formation energy", "method": {"name": "r²SCAN+rVV10", "program": "dft", "known_error": "On compounds with a large volume per atom in our tests, it missed measured formation enthalpies by 0.06 eV per atom and volumes by 1.7% on average. Its competing phases and elements may have used one too. Put on one zero, their energies agreed within 0.13 meV per atom in nine of ten, but about one magnetic run in fifty ended in another state."}, "notes": ["The hull is built from a list of measured and predicted phases of these elements, in the same method. Most of those were relaxed by a learned potential and then loosely by DFT, which in a few left the potential's cell as it was.", "The states at the Fermi level are averaged over about 0.1 eV.", "r²SCAN+rVV10 can give a metal moments that are too large, or that the real one lacks, and can choose the wrong order."], "values": {"formation_energy_eV_per_atom": -1.473, "energy_above_hull_meV_per_atom": 21, "cohesive_energy_eV_per_atom": 3.74, "band_gap_eV": 0.0, "states_at_fermi_level_per_eV_per_atom": 0.41, "unenhanced_sommerfeld_coefficient_mJ_per_K2_per_mol_of_atoms": 0.96, "density_g_per_cm3": 4.56, "volume_Å3_per_atom": 28.67, "magnetic_order": "ferromagnetic", "kind_of_order_is_decided_in_this_method": true, "net_moment_μB_per_formula_unit": 0.82, "dimensions_of_bonding": 3, "is_polar": false, "nearest_neighbours_Å": {"Sr–O": 2.54, "Sr–In": 3.67}, "neighbours": {"Sr": "2 O at 2.54 Å (74° apart), 6 Sr (2 at 3.51 and 4 at 3.68 Å) and 4 In (2 at 3.67 and 2 at 3.79 Å)", "In": "12 Sr (6 at 3.67 and 6 at 3.79 Å) [anticuboctahedron]", "O": "6 Sr at 2.54 Å [OSr₆ octahedron]"}, "lowest_mixture_of_other_formulas": [{"formula": "Sr7In3O2", "space_group": "Cmmm", "share_of_atoms": 0.497, "formation_energy_eV_per_atom": -1.337, "structure_is_from": "Alexandria"}, {"formula": "Sr28In11", "space_group": "Imm2", "share_of_atoms": 0.269, "formation_energy_eV_per_atom": -0.388, "structure_is_from": "the Materials Project"}, {"formula": "SrO", "space_group": "Fm-3m", "share_of_atoms": 0.234, "formation_energy_eV_per_atom": -3.043, "structure_is_from": "the Materials Project"}], "energy_above_that_mixture_meV_per_atom": 9}, "structure": {"cell": {"a": 7.335, "c": 6.153}, "sites": [["Sr", "6h", 0.8407, 0.6814, 0.25], ["In", "2c", "1/3", "2/3", 0.25], ["O", "2a", 0, 0, 0]], "relaxed_in": "r²SCAN+rVV10", "before_relaxation": {"source": "a calculated one from the Alexandria database", "space_group": "C2/m", "cell": {"a": 12.738, "b": 7.504, "c": 6.317, "beta": 97.45}, "sites": [["Sr", "4i", 0.1586, 0, 0.2934], ["Sr", "8j", 0.0823, 0.2367, 0.7721], ["In", "4i", 0.3433, 0, 0.7536], ["O", "2a", 0, 0, 0], ["O", "2c", 0, 0, 0.5]]}}, "notes_on_the_results": {"notes": ["DFT reaches this structure both by itself and after a learned potential has taken the relaxation's first steps. No distortion of lower symmetry was looked for, except any that an order of spins or orbitals brings, so the crystal may be unstable against one.", "The crystal's relaxation began in space group C2/m with 10 atoms in the primitive cell, and ended within 0.03 Å of the higher symmetry of space group P6_3/mmc.", "The formation energy is relative to fcc Sr (ferromagnetic in r²SCAN+rVV10, unlike the real metal; the moments lower it by about 8 meV per atom), fcc In and O₂ molecules.", "The crystal lies 21 meV per atom above another structure of this formula, one from OQMD in space group Pm-3m. That structure has a formation energy of −1.494 eV per atom and 27.8 Å³ per atom, and is listed with 5 atoms in its primitive cell. On its own mesh of k-points, that structure's gap is zero in r²SCAN+rVV10 (a full calculation may find another magnetic order, and a gap that differs by about 1 eV)."]}, "run_times": {"relaxation_and_ground_state": ["The learned potential PET-MAD, first guess at the structure, which DFT may not use (10 atoms): 11 s on 4 vCPUs (Intel Xeon).", "r²SCAN+rVV10 single point, 3 runs (10 atoms): from 15 s (120 k-points, light settings) to 22 s (30 k-points, spin-polarised) on 4 vCPUs (AMD EPYC), summing to 58 s.", "r²SCAN+rVV10 single point, 15 runs (spin-polarised): from 9 s (10 atoms, 128 k-points, light settings) to 35 s (20 atoms, 168 k-points) on 16 vCPUs (AMD EPYC), summing to 4.5 min.", "r²SCAN+rVV10 relaxation, 12 runs: from 11 s (10 atoms, 50 k-points, spin-polarised, 2 steps) to 4.9 min (20 atoms, 75 k-points, spin-polarised, 8 steps) on 16 vCPUs, summing to 11 min.", "r²SCAN+rVV10 single point (10 atoms, 120 k-points, spin-polarised, light settings): 48 s on 16 vCPUs (AMD EPYC).", "r²SCAN+rVV10 single point with band energies (10 atoms, 384 k-points, bands at 205 k-points, spin-polarised): 45 s on 16 vCPUs (AMD EPYC).", "Together these used 4.7 vCPU-hours."]}}